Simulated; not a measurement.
{"formula": "CsLaCdTe3", "space_group": "Cmcm", "property": "band gap", "method": {"name": "HSE06, without phonons or spin–orbit coupling, but for the values that name the coupling", "program": "dft", "known_error": "In our tests on 150 semiconductors to which it gave 1 to 4 eV, HSE06 missed the measured gap by 0.3 eV on average, and was up to about 1 eV too narrow in ionic ones."}, "notes": ["The change that spin–orbit coupling makes to the gap is from HSE06 made self-consistent with it.", "In our tests on 16 gaps under 4 eV, HSE06 with the coupling was 0.2 eV narrower than measured on average, and it can be 1 eV narrower in an ionic crystal.", "Coordinates of k are in the reciprocal axes of the conventional cell."], "values": {"band_gap_eV": 2.41, "gap_type": "indirect", "valence_top_at": "Γ", "conduction_bottom_at": "zone-boundary point k = (0, 1, 0)", "least_direct_gap_eV": 2.45, "least_direct_gap_at": "Γ", "band_gap_with_spin_orbit_eV": 2.15, "least_direct_gap_with_spin_orbit_eV": 2.19}, "structure": {"cell": {"a": 4.661, "b": 16.607, "c": 12.196}, "sites": [["Cs", "4c", 0, 0.2535, 0.25], ["La", "4a", 0, 0, 0], ["Cd", "4c", 0, 0.5397, 0.25], ["Te", "4c", 0, 0.9351, 0.25], ["Te", "8f", 0, 0.3706, 0.5549]], "relaxed_in": "r²SCAN+rVV10", "starting_structure": "a measured one from the Crystallography Open Database"}, "ground_state": {"method": "r²SCAN+rVV10", "program": "dft", "energy_above_hull_meV_per_atom": 0, "band_gap_eV": 2.09, "band_gap_with_spin_orbit_eV": 1.88, "magnetic_order": "none"}, "run_times": {"this_property": ["HSE06 single point with band energies, 2 runs (12 atoms): 18 s (10 k-points, bands at 1 k-point) and 41 s (24 k-points, bands at 4 k-points) on 16 vCPUs (AMD EPYC).", "HSE06+SOC single point with band energies (12 atoms, 10 k-points, bands at 1 k-point): 80 s on 32 vCPUs (AMD EPYC).", "Together these used 58 vCPU-minutes."]}}